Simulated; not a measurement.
{"formula": "Ca2HfTaN4", "space_group": "P2/m", "property": "relaxed structure and formation energy", "method": {"name": "r²SCAN", "program": "dft", "known_error": "On compounds other than oxides and halides in our tests, it missed measured formation enthalpies by 0.06 eV per atom and volumes by 1.6% on average. Its competing phases and elements may have used any of our builds. Put on one zero, their energies agreed within 0.13 meV per atom in nine of ten, but about one magnetic run in fifty ended in another state."}, "notes": ["A learned potential took the relaxation's first steps, and DFT finished it. No distortion of lower symmetry was looked for, except any that an order of spins or orbitals brings, so the crystal may be unstable against one.", "The values with spin–orbit coupling rest on a further run, with no atom moved. All the others leave it out.", "The hull is built from a list of measured and predicted phases of these elements, in the same method. Most of those were relaxed by a learned potential and then loosely by DFT, which in a few left the potential's cell as it was.", "In our tests the cohesive energies of 22 transition metals missed by 0.4 eV per atom on average, and a compound carries its elements' errors in proportion.", "The states at the Fermi level are averaged over about 0.1 eV.", "A label such as Ca1 counts that element's sites, in the structure's order.", "Through its 6 N, Ca1 shares edges with 6 Ca, 4 Hf and 2 Ta, and corners with 6 Ta. Through its 6 N, Ca2 shares edges with 6 Ca, 2 Hf and 4 Ta, and corners with 6 Hf. Through its 6 N, Hf shares edges with 6 Ca, 2 Hf and 4 Ta, and corners with 6 Ca. Through its 6 N, Ta shares edges with 6 Ca, 4 Hf and 2 Ta, and corners with 6 Ca.", "The formation energy is relative to fcc Ca, hcp Hf, bcc Ta and N₂ molecules.", "Our list of phases has no other structure of this formula, so none was compared."], "structure": {"cell": {"a": 5.576, "b": 3.217, "c": 5.854, "beta": 108.44}, "sites": [["Ca", "1a", 0, 0, 0], ["Ca", "1e", 0.5, 0.5, 0], ["Hf", "1f", 0, 0.5, 0.5], ["Ta", "1g", 0.5, 0, 0.5], ["N", "2m", 0.2456, 0, 0.7116], ["N", "2n", 0.2691, 0.5, 0.2882]], "relaxed_in": "r²SCAN", "before_relaxation": {"source": "a calculated one from the Alexandria database", "space_group": "P2/m", "cell": {"a": 5.604, "b": 3.232, "c": 5.881, "beta": 108.43}, "sites": [["Ca", "1a", 0, 0, 0], ["Ca", "1e", 0.5, 0.5, 0], ["Hf", "1f", 0, 0.5, 0.5], ["Ta", "1g", 0.5, 0, 0.5], ["N", "2m", 0.2445, 0, 0.7113], ["N", "2n", 0.2692, 0.5, 0.2881]]}}, "values": {"formation_energy_eV_per_atom": -1.632, "energy_above_hull_meV_per_atom": 2, "cohesive_energy_eV_per_atom": 6.34, "band_gap_eV": 0.0, "states_at_fermi_level_per_eV_per_atom": 0.19, "unenhanced_sommerfeld_coefficient_mJ_per_K2_per_mol_of_atoms": 0.45, "density_g_per_cm3": 8.26, "volume_Å3_per_atom": 12.45, "magnetic_order": "none", "formation_energy_with_spin_orbit_eV_per_atom": -1.628, "band_gap_with_spin_orbit_eV": 0.0, "states_at_fermi_level_with_spin_orbit_per_eV_per_atom": 0.19, "dimensions_of_bonding": 3, "is_polar": false, "nearest_neighbours_Å": {"Ta–N": 2.16, "Hf–N": 2.22, "Ca–N": 2.42}, "neighbours": {"Ca1": "6 N (4 at 2.47 and 2 at 2.49 Å) [CaN₆ octahedron, angles 81 to 99°]", "Ca2": "6 N (2 at 2.42 and 4 at 2.44 Å) [CaN₆ octahedron, angles 81 to 99°]", "Hf": "6 N (4 at 2.22 and 2 at 2.23 Å), 2 Hf at 3.22 Å and 4 Ta at 3.22 Å [HfN₆ octahedron, angles 85 to 95°]", "Ta": "6 N (2 at 2.16 and 4 at 2.18 Å), 2 Ta at 3.22 Å and 4 Hf at 3.22 Å [TaN₆ octahedron, angles 85 to 95°]", "N1": "1 Ta at 2.16 Å, 2 Hf at 2.22 Å and 3 Ca (2 at 2.44 and 1 at 2.49 Å)", "N2": "2 Ta at 2.18 Å, 1 Hf at 2.23 Å and 3 Ca (1 at 2.42 and 2 at 2.47 Å)"}, "shortest_distances_of_other_pairs_Å": {"Ca–Ca": 3.22, "Ca–Hf": 3.34, "Ca–Ta": 3.34}, "lowest_mixture_of_other_formulas": [{"formula": "CaHfN2", "space_group": "R-3m", "share_of_atoms": 0.5, "formation_energy_eV_per_atom": -1.818, "structure_is_from": "the Materials Project"}, {"formula": "Ca2TaN3", "space_group": "Cmc2_1", "share_of_atoms": 0.375, "formation_energy_eV_per_atom": -1.48, "structure_is_by_analogy": true}, {"formula": "TaN", "space_group": "P-62m", "share_of_atoms": 0.125, "formation_energy_eV_per_atom": -1.359, "structure_is_from": "the Materials Project"}], "energy_above_that_mixture_meV_per_atom": 2}, "notes_on_the_results": {"notes": ["No lower state came from starting with parallel or opposed spins."]}, "run_times": {"relaxation_and_ground_state": ["The learned potential PET-MAD, first guess at the structure, which DFT may not use (8 atoms): 11 s on 4 vCPUs (AMD EPYC).", "r²SCAN single point, 7 runs (8 atoms): from 10 s (100 k-points, spin-polarised) to 22 s (320 k-points, spin-polarised, light settings) on 4 vCPUs (AMD EPYC), summing to 1.8 min.", "r²SCAN single point, 5 runs: from 13 s (8 atoms, 896 k-points) to 15 s (16 atoms, 168 k-points, spin-polarised, light settings) on 16 vCPUs (AMD EPYC), summing to 69 s.", "r²SCAN relaxation, 2 runs (8 atoms): 12 s (384 k-points, 5 steps) and 19 s (896 k-points, 4 steps) on 16 vCPUs (AMD EPYC).", "r²SCAN single point with band energies (8 atoms, 420 k-points, bands at 540 k-points): 10 s on 16 vCPUs (AMD EPYC).", "r²SCAN single point with density of states (8 atoms, 250 k-points, 2,000-point k-mesh for the density of states): 9 s on 16 vCPUs (AMD EPYC).", "r²SCAN+SOC single point with density of states (8 atoms, 250 k-points, 2,000-point k-mesh for the density of states): 42 s on 16 vCPUs (AMD EPYC).", "Together these used 51 vCPU-minutes."]}}